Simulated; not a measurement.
{"formula": "Rb2TeBr6", "space_group": "I4/m", "property": "band gap", "method": {"name": "HSE06, without phonons or spin–orbit coupling, but for the values that name the coupling", "program": "dft", "known_error": "In our tests on 150 semiconductors to which it gave 1 to 4 eV, HSE06 missed the measured gap by 0.3 eV on average, and was up to about 1 eV too narrow in ionic ones."}, "notes": ["The change that spin–orbit coupling makes to the gap is from HSE06 made self-consistent with it.", "In our tests on 16 gaps under 4 eV, HSE06 with the coupling was 0.2 eV narrower than measured on average, and it can be 1 eV narrower in an ionic crystal.", "Coordinates of k are in the reciprocal axes of the conventional cell."], "values": {"band_gap_eV": 2.54, "gap_type": "indirect", "valence_top_at": "zone-boundary point k = (0.5, 0.5, 0.5)", "conduction_bottom_at": "zone-boundary point k = (0.5, 0, 0.5)", "least_direct_gap_eV": 2.86, "least_direct_gap_at": "zone-boundary point k = (0.5, 0, 0.5)", "band_gap_with_spin_orbit_eV": 2.44, "least_direct_gap_with_spin_orbit_eV": 2.74}, "measured": ["Measured on Rb2TeBr6 (Fm-3m): optical gap 2.07 eV (powder, UV-visible absorption edge).", "Measured on Rb2TeBr6 (Fm-3m): optical gap 2.0 eV (300 K, diffuse reflectance)."], "structure": {"cell": {"a": 7.484, "c": 10.95}, "sites": [["Rb", "4d", 0, 0.5, 0.25], ["Te", "2a", 0, 0, 0], ["Br", "4e", 0, 0, 0.248], ["Br", "8h", 0.2205, 0.287, 0]], "relaxed_in": "r²SCAN+rVV10", "starting_structure": "a calculated one from the Materials Project"}, "ground_state": {"method": "r²SCAN+rVV10", "program": "dft", "energy_above_hull_meV_per_atom": 0, "band_gap_eV": 2.13, "band_gap_with_spin_orbit_eV": 2.04, "magnetic_order": "none"}, "run_times": {"this_property": ["HSE06 single point with band energies, 2 runs (9 atoms): 12 s (16 k-points, bands at 2 k-points) and 18 s (3×3×3 k-mesh, bands at 4 k-points) on 16 vCPUs (AMD EPYC).", "HSE06+SOC single point with band energies (9 atoms, 16 k-points, bands at 2 k-points): 2.6 min on 16 vCPUs (Intel Xeon).", "Together these used 49 vCPU-minutes."]}}